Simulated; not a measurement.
{"fragment": "CCCCC", "formula": "C5", "face": "Mo(110)", "about": "Part of a survey of atoms and small clusters of C, B, Si and P, some with N or O, which a precursor or co-reactant might leave in the thermal atomic layer deposition of Mo on itself. The slab was cut from the crystal at rev-vdW-DF2's lattice (a = 3.149 Å), and is 6.7 Å thick, with its lowest 50% of atoms held. In rev-vdW-DF2's tests of this slab with Cl, CO and an adatom, a finer k-mesh than the energies' moved an energy of adsorption by up to 0.03 eV (1.5%), a wider cell (where the site was the same) by 0.02 eV (0.8%), and more held layers by 0.02 eV (0.9%), where the percentages are of those energies' mean size. ", "method": "Plane-wave PAW DFT. rev-vdW-DF2 made the structures and vibrations, from starts that learned potentials proposed, and r²SCAN+rVV10, optB88-vdW and RPBE are single points on those structures. optB88-vdW is close kin to rev-vdW-DF2, so their agreement shows little, and RPBE has no dispersion, so it binds large fragments too weakly. A star marks what is adsorbed. Each fragment is alone in its cell on a clean face, where a film that grows is crowded and rough. Energies are electronic, with no zero-point energy unless they say so. The slab is Mo64, with its lowest 32 atoms held, in a cell of 1.12 nm² by 22.5 Å, with a dipole correction. Its k-mesh is 2×2 shifted for structures and 3×3 for energies, which are extrapolated from a Gaussian smearing of 0.2 eV. Each energy had a search for lower electronic states. rev-vdW-DF2's also tested for a magnet, and the other methods have spin only where it found one. Free molecules and solids were relaxed in rev-vdW-DF2 too, in cells and meshes of their own, and each method has one cutoff for them and the slab. Atoms count as bonded within 1.22 times the sum of their covalent radii plus 0.1 Å, and hollows of different stacking aren't told apart. Wavenumbers are with the slab held still, so by the reduced mass the stretch of a bond to one of its atoms is too low, by up to about half where that atom is much the lighter.", "search": "The learned potential PET-MAD relaxed 112 starts, which were made by docking it at random sites. It then tried 96 changes to the lowest. Another learned potential relaxed 144 more starts. DFT relaxed 2 of the proposed structures.", "known_errors": ["Against 9 binding energies of H, O and small molecules on Ru, Rh and Ir, derived from measurements, the mean absolute error was 0.33 eV (29% of the mean size) in rev-vdW-DF2, 0.49 (43%) in r²SCAN+rVV10, 0.33 (29%) in optB88-vdW and 0.29 (25%) in RPBE. In rev-vdW-DF2, all of them were too strong. RPBE's error is mostly that of NH₃ and two alkanes, which it binds too weakly or not at all. In rev-vdW-DF2, 7 differences between them of over 0.2 eV (0.61 on average) were 25% off, and 100% had the right sign. So rev-vdW-DF2 missed our pass mark (0.2 eV and 25%, with differences under 50% off and 85% right in sign). Trends between faces are barely tested. No measured case had a halogen, a precursor or a large ligand, or was on Mo or a compound.", "No measured case had B, Si, P, a bare cluster or a C–C scission, and the error in an energy of formation grows with each atom.", "A random 75 early fragments were searched again, about three times as hard and from another seed. In rev-vdW-DF2 that found a state over 0.1 eV lower (3% of a mean formation energy) in 6 of them, by at most 0.8 eV. The larger ones among them had had about 50 to 65 starts on PET-MAD, where later ones have 112."], "formation_energy_eV": {"reaction": "5 CH4(g) → CCCCC* + 10 H2(g)", "rev-vdW-DF2": 5.71, "r²SCAN+rVV10": 6.28, "optB88-vdW": 5.91, "RPBE": 7.25, "range": "1.54 eV, 24% of their mean size (0.57 eV without RPBE)", "signs": "agree"}, "formation_energy_per_atom_eV": {"rev-vdW-DF2": 1.14, "r²SCAN+rVV10": 1.26, "optB88-vdW": 1.18, "RPBE": 1.45}, "in_rev-vdW-DF2": {"bonded": "C to 3 Mo (×5)", "bonds_to_the_slab_Å": {"C1–Mo(s)": [2.04, 2.19, 2.23], "C2–Mo(s)": [2.25, 2.27, 2.4], "C3–Mo(s)": [2.23, 2.25, 2.41], "C4–Mo(s)": [2.19, 2.19, 2.45], "C5–Mo(s)": [2.07, 2.18, 2.21]}, "own_bonds_Å": {"C1–C2": 1.38, "C2–C3": 1.44, "C3–C4": 1.45, "C4–C5": 1.42}, "bader_charge_e": -2.75, "bader_charges_e": {"C1": -0.71, "C2": -0.43, "C3": -0.42, "C4": -0.47, "C5": -0.72}, "work_function_eV": {"clean": 4.84, "with_it": 5.0}, "d_band_centre_of_the_bonded_atoms_when_clean_eV": -0.21, "largest_move_of_a_slab_atom_Å": 0.19, "wavenumbers_cm-1": "291 310 334 372 409 449 471 515 522 562 623 817 1030 1209 1345", "poses_and_their_eV_above_it_on_the_structures_mesh": [["C to 3 Mo (×5)", 0.0], ["C to 3 Mo (×2); C to 2 Mo (×3)", 0.13]], "structure_Å": "C1 0.00 0.00 1.39; C2 1.01 -0.91 1.59; C3 1.14 -2.35 1.59; C4 2.37 -3.10 1.53; C5 3.70 -2.64 1.40; Mo(s) -0.43 -1.76 0.09; Mo(s) -1.29 0.93 0.11; Mo(s) 1.51 0.88 0.07; Mo(s) 2.45 -1.57 -0.04; Mo(s) 0.70 -4.20 0.12; Mo(s) 3.39 -4.36 0.06; Mo(s) 5.13 -1.79 0.16"}, "run_times": ["a search for a fragment's poses with the learned potential PET-MAD (69 atoms): 368 s on 16 vCPUs (Intel Xeon).", "relaxations with a learned potential, and not DFT (69 atoms): 11 s on one shared H100.", "rev-vdW-DF2 relaxation of a slab, 3 runs (64 to 69 atoms): 29 to 74 s each on 16 vCPUs (AMD EPYC).", "rev-vdW-DF2 single point on a slab, with a search for lower electronic states, 3 runs (64 to 69 atoms): 19 to 884 s each on 16 vCPUs (AMD EPYC, Intel Xeon).", "r²SCAN+rVV10 single point on a slab, with a search for lower electronic states, 2 runs (64 to 69 atoms): 123 to 143 s each on 16 vCPUs (AMD EPYC).", "optB88-vdW single point on a slab, with a search for lower electronic states, 2 runs (64 to 69 atoms): 37 to 44 s each on 16 vCPUs (AMD EPYC).", "RPBE single point on a slab, with a search for lower electronic states, 2 runs (64 to 69 atoms): 32 to 66 s each on 16 vCPUs (AMD EPYC, Intel Xeon).", "rev-vdW-DF2 force constants of an adsorbate by finite differences in the DFT code (69 atoms): 1,380 s on 16 vCPUs (Intel Xeon)."]}